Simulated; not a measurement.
{"formula": "CsY(NH2)4", "space_group": "C2/c", "property": "relaxed structure and formation energy", "method": {"name": "r²SCAN", "program": "dft", "known_error": "On compounds other than oxides and halides in our tests, it missed measured formation enthalpies by 0.06 eV per atom and volumes by 1.6% on average. Its competing phases and elements may have used any of our builds. Put on one zero, their energies agreed within 0.13 meV per atom in nine of ten, but about one magnetic run in fifty ended in another state."}, "notes": ["A learned potential took the relaxation's first steps, and DFT finished it. No distortion of lower symmetry was looked for, except any that an order of spins or orbitals brings, so the crystal may be unstable against one.", "The hull is built from a list of measured and predicted phases of these elements, in the same method. Most of those were relaxed by a learned potential and then loosely by DFT, which in a few left the potential's cell as it was.", "In our tests the cohesive energies of 22 transition metals missed by 0.4 eV per atom on average, and a compound carries its elements' errors in proportion.", "The formation energy leaves out zero-point energy, which matters with so much hydrogen, and in our tests those of compounds rich in N–H bonds lay 0.06 to 0.19 eV per atom below their measured enthalpies.", "A label such as N1 counts that element's sites, in the structure's order.", "The formation energy is relative to bcc Cs, hcp Y (ferromagnetic in r²SCAN, unlike the real metal; the moments lower that metal by about 40 meV per Y atom), N₂ molecules and H₂ molecules.", "Our list of phases has no other structure of this formula, so none was compared.", "The gap in r²SCAN is typically 20 to 30% too narrow, by our tests."], "values": {"formation_energy_eV_per_atom": -0.622, "energy_above_hull_meV_per_atom": 0, "cohesive_energy_eV_per_atom": 3.67, "band_gap_eV": 3.06, "gap_is_direct": false, "least_direct_gap_eV": 3.13, "density_g_per_cm3": 2.69, "volume_Å3_per_atom": 12.62, "magnetic_order": "none", "dimensions_of_bonding": 3, "is_polar": false, "nearest_neighbours_Å": {"N–H": 1.02, "Y–N": 2.36, "Cs–N": 3.23}, "neighbours": {"Cs": "8 N (6 at 3.23 to 3.46 and 2 at 3.93 Å)", "Y": "6 N (2 at 2.36, 2 at 2.39 and 2 at 2.48 Å) [YN₆ octahedron, angles 81 to 99°]", "N1": "2 H at 1.02 Å (103° apart), 1 Y at 2.36 Å and 3 Cs (1 at 3.23, 1 at 3.29 and 1 at 3.93 Å)", "N2": "2 H at 1.02 Å (105° apart), 2 Y at 2.39 and 2.48 Å (Y–N–Y 99°) and 1 Cs at 3.46 Å", "H1, H2 and H3": "1 N at 1.02 Å", "H4": "1 N at 1.02 Å, facing 1 N at 2.49 Å (N–H···N 178°)"}, "shortest_distances_of_other_pairs_Å": {"Y–Y": 3.71}, "lowest_mixture_of_other_formulas": [{"formula": "Cs3Y2(NH2)9", "space_group": "R-3c", "share_of_atoms": 0.762, "formation_energy_eV_per_atom": -0.602, "structure_is_from": "the Materials Project"}, {"formula": "NH3", "space_group": "P2_13", "share_of_atoms": 0.191, "formation_energy_eV_per_atom": -0.34, "structure_is_from": "the Materials Project"}, {"formula": "YN", "space_group": "Fm-3m", "share_of_atoms": 0.048, "formation_energy_eV_per_atom": -1.959, "structure_is_from": "the Materials Project"}], "energy_above_that_mixture_meV_per_atom": -5}, "structure": {"cell": {"a": 7.329, "b": 17.94, "c": 5.827, "beta": 112.77}, "sites": [["Cs", "4e", 0, 0.193, 0.25], ["Y", "4e", 0, 0.4362, 0.25], ["N", "8f", 0.204, 0.3457, 0.1745], ["N", "8f", 0.1944, 0.4594, 0.6798], ["H", "8f", 0.1551, 0.3174, 1.0099], ["H", "8f", 0.166, 0.02, 0.2695], ["H", "8f", 0.1579, 0.1372, 0.8053], ["H", "8f", 0.1994, 0.4253, 0.8224]], "relaxed_in": "r²SCAN", "before_relaxation": {"source": "a guess, made by putting other elements into another crystal's structure, and relaxing or resizing it with learned potentials", "space_group": "C2/c", "cell": {"a": 7.3, "b": 18.084, "c": 5.765, "beta": 114.02}, "sites": [["Cs", "4e", 0, 0.1896, 0.25], ["Y", "4e", 0, 0.4351, 0.25], ["N", "8f", 0.1995, 0.3463, 0.1604], ["N", "8f", 0.1997, 0.4617, 0.6858], ["H", "8f", 0.1492, 0.315, 1], ["H", "8f", 0.1586, 0.018, 0.2582], ["H", "8f", 0.1596, 0.1387, 0.8174], ["H", "8f", 0.2047, 0.4279, 0.8303]]}}, "notes_on_the_results": {"notes": ["Through its 6 N, Y shares edges with 2 Y. That count leaves out Cs.", "The relaxed crystal is itself among the listed phases, one built by analogy with a form of KYN₄H₈.", "No moments survive from a start with parallel spins.", "The band gap is indirect, from a point near k = (0.24, 0, 0.17) to Γ. The least direct gap lies at Γ. Here k is in the reciprocal axes of the conventional cell."]}, "run_times": {"relaxation_and_ground_state": ["The learned potential PET-MAD, first guess at the structure, which DFT may not use (28 atoms): 14 s on 4 vCPUs (AMD EPYC).", "r²SCAN single point, 2 runs (28 atoms): 14 s (120 k-points) and 16 s (32 k-points, spin-polarised) on 16 vCPUs (Intel Xeon).", "r²SCAN relaxation (28 atoms, 32 k-points, 8 steps): 10 s on 16 vCPUs (Intel Xeon).", "r²SCAN single point with band energies, 3 runs (28 atoms, 32 k-points): from 8 s (bands at 15 k-points) to 17 s (bands at 83 k-points) on 16 vCPUs (Intel Xeon), summing to 34 s.", "Together these used 21 vCPU-minutes."]}}